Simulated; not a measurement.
{"material": "amorphous Fe₆₀Co₂₀P₂₀", "nominal_atomic_percent": {"Co": 20.0, "Fe": 60.0, "P": 20.0}, "how_its_cells_were_made": "The learned potential PET-OMat-S 1.0 cooled 4 melts of about 100 atoms (starting temperature 1500 to 1600 K) at 16 to 18 K/ps, with its pressure corrected to DFT's, to 45% of their starting temperature, and then to 300 K in a few ps. VASP, in r²SCAN at one k-point, with collinear spin from a ferromagnetic start, then relaxed each glass's atoms and volume at 0 K. So fast a quench leaves more disorder than a real glass has, and the composition may really crystallise or unmix.", "cell": "Number 2 of 4. One cell's values scatter about the glass's.", "atoms_in_the_cell": {"Co": 20, "Fe": 60, "P": 20}, "structure": {"method": "A learned potential's quench, relaxed in r²SCAN by VASP.", "cubic_cell_side_angstrom": 10.497, "positions_angstrom": {"Co": [[8.2, 8.69, 5.96], [1.94, 8.43, 7.26], [0.23, 5.15, 8.96], [2.81, 3.47, 6.13], [4.88, 2.16, 6.99], [10.05, 10.4, 5.48], [7.2, 0.85, 1.76], [6.11, 5.13, 0.73], [7.13, 9.03, 8.07], [5.02, 1.05, 0.77], [8.04, 0.44, 6.86], [0.38, 8.5, 9.82], [9.42, 2.84, 9.59], [5.91, 3.05, 2.05], [5.82, 10.06, 6.07], [8.74, 6.93, 7.93], [8.41, 3.15, 1.48], [3.6, 7.54, 3.41], [2.06, 3.47, 1.7], [9.45, 1.11, 2.97]], "Fe": [[8.12, 4.75, 9.44], [10.09, 1.71, 7.59], [7.55, 2.66, 7.84], [0.34, 0.62, 9.58], [2.53, 7.03, 9.18], [0.61, 4.81, 5.14], [5.8, 0.51, 8.55], [2.59, 1.18, 0.37], [1.46, 3.11, 9.73], [6.93, 5.51, 7.34], [6.34, 8.14, 4.19], [4.8, 7.47, 0.5], [5.17, 9.16, 2.12], [2.56, 8.38, 0.91], [10.47, 4.68, 0.88], [5.7, 4.11, 8.8], [4.54, 6.34, 7.66], [5.58, 6.01, 5.03], [1.04, 8.01, 3.04], [3.61, 10.31, 6.9], [7.0, 5.05, 3.23], [3.44, 1.32, 4.9], [1.67, 5.64, 2.9], [3.09, 4.33, 8.45], [6.63, 6.93, 9.42], [4.04, 7.96, 5.93], [2.36, 1.71, 7.94], [8.29, 0.47, 9.15], [9.05, 2.24, 5.47], [0.84, 10.15, 1.23], [6.51, 9.54, 0.0], [0.99, 1.9, 5.4], [3.8, 2.14, 2.5], [1.89, 5.91, 6.9], [9.66, 6.09, 3.08], [4.16, 3.54, 0.39], [1.53, 1.41, 3.05], [9.29, 4.47, 7.04], [10.47, 3.39, 3.25], [9.31, 6.73, 0.03], [6.79, 2.43, 10.3], [4.08, 4.82, 2.6], [7.81, 0.07, 4.43], [9.07, 8.38, 3.72], [3.29, 5.44, 4.91], [7.35, 7.39, 1.53], [10.34, 7.43, 5.76], [2.39, 9.82, 9.14], [4.67, 8.67, 8.45], [9.04, 9.45, 1.06], [2.33, 5.33, 0.35], [4.98, 3.31, 4.41], [0.3, 2.22, 1.11], [7.52, 2.56, 3.65], [8.1, 6.42, 5.29], [5.57, 0.82, 3.5], [3.07, 10.17, 2.56], [2.07, 9.64, 4.9], [6.94, 3.89, 5.72], [9.82, 9.39, 7.78]], "P": [[0.37, 10.0, 3.5], [6.2, 7.68, 6.65], [0.8, 6.94, 1.05], [0.38, 7.11, 8.05], [0.98, 3.66, 7.39], [1.23, 0.01, 6.98], [9.02, 1.14, 0.62], [7.39, 9.38, 2.54], [8.23, 5.31, 1.28], [4.4, 5.64, 9.87], [8.5, 8.57, 9.65], [8.86, 4.39, 4.57], [4.18, 9.68, 0.02], [2.38, 3.47, 3.95], [4.79, 4.4, 6.56], [6.58, 1.64, 5.63], [4.25, 2.12, 9.19], [1.98, 7.26, 4.99], [5.46, 6.65, 2.57], [4.33, 9.59, 4.41]]}}, "density": {"method": "The volume that VASP's r²SCAN gave after the learned potential's quench.", "known_error": "Against 31 measured amorphous metals it was 3% high on average, and its root-mean-square error in a change was 9%.", "g_per_cm3": 7.39}}